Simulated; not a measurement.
{"formula": "Cu2MnGeTe4", "space_group": "I-42m", "property": "band gap and magnetic moments under pressure", "method": {"name": "r²SCAN+rVV10, from cells of slightly less and more volume with the shape and atoms relaxed, at 0 K", "program": "dft", "known_error": "In our tests of r²SCAN on nine mostly stiff crystals without moments, the gap's dE/d ln V was on average 1.0 eV from the measured one and its dE/dP 7 meV per GPa, though a soft crystal's error per GPa can be many times that, and those tests say nothing of a magnet's slopes."}, "notes": ["The remaining notes are on the crystal's structure and ground state.", "The ground state's band edges weren't searched for again with spin–orbit coupling, so its gap with that may be too wide. The ground state's two gaps alone don't show whether spin–orbit coupling has inverted the bands.", "r²SCAN+rVV10 can choose the wrong magnetic order, or give one to a crystal that really has none."], "caution": "Some of these results are doubtful; see the notes after them.", "structure": {"cell": {"a": 6.079, "c": 11.873}, "sites": [["Cu", "4d", 0, 0.5, 0.25], ["Mn", "2a", 0, 0, 0], ["Ge", "2b", 0, 0, 0.5], ["Te", "8i", 0.2433, 0.2433, 0.3658]], "relaxed_in": "r²SCAN+rVV10", "starting_structure": "a calculated one from the Materials Project"}, "values": {"gap_slope_with_pressure_meV_per_GPa": 28.6, "gap_slope_with_log_volume_eV": -1.55, "least_direct_gap_slope_with_log_volume_eV": -1.55, "log_moment_slope_with_log_volume": 0.14, "hydrostatic_bulk_modulus_GPa": 54.0}, "ground_state": {"method": "r²SCAN+rVV10", "program": "dft", "energy_above_hull_meV_per_atom": 26, "band_gap_eV": 0.29, "band_gap_with_spin_orbit_eV": 0.17, "magnetic_order": "antiferromagnetic"}, "notes_on_the_results": {"notes": ["With 1% less and more volume (steps of 0.01 in ln V), and the shape and atoms relaxed, in the same magnetic order, the pressure changes by +0.55 and −0.53 GPa, which is a bulk modulus of 54.0 GPa. Each 1% of volume changes a by 0.32% and c by 0.35%.", "The r²SCAN+rVV10 gap changes by +15 meV when squeezed and by −16 meV when stretched, so dE/d ln V is −1.55 eV and dE/dP is 28.6 meV per GPa.", "The gap stays direct, so the least direct gap has nearly the same slope.", "The integral of the spin density's size, which is 0.61 μB per atom, changes by −0.14% when squeezed and by +0.14% when stretched, so d ln m/d ln V is 0.14.", "Spin–orbit coupling may invert the bands, and these values, which leave it out, could then be far off.", "The remaining notes are on the crystal's structure and ground state.", "Calculated moments can open a gap as narrow as this crystal's in one that is really a metal, as r²SCAN's do in TaSe₂, though a real gap may also be wider."]}, "run_times": {"this_property": ["r²SCAN+rVV10 relaxation in a fixed cell, 7 runs (16 atoms, 98 k-points, spin-polarised): from 34 s (1 step) to 69 s (4 steps) on 16 vCPUs (AMD EPYC), summing to 6.5 min.", "r²SCAN+rVV10 single point with band energies, 3 runs (16 atoms, 98 k-points, spin-polarised): from 66 s to 88 s (both of those: bands at 102 k-points) on 16 vCPUs (AMD EPYC), summing to 3.9 min.", "Together these used 2.8 vCPU-hours."]}}